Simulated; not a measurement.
{"formula": "Ti3O5", "space_group": "P2/c", "property": "band gap and magnetic moments under pressure", "method": {"name": "r²SCAN+U (U = 1.4 eV on Ti), from cells of slightly less and more volume with the shape and atoms relaxed, at 0 K", "program": "dft", "known_error": "In our tests of r²SCAN on nine mostly stiff crystals without moments, the gap's dE/d ln V was on average 1.0 eV from the measured one and its dE/dP 7 meV per GPa, though a soft crystal's error per GPa can be many times that, and those tests say nothing of a magnet's slopes."}, "notes": ["The remaining notes are on the crystal's structure and ground state.", "r²SCAN+U can choose the wrong magnetic order, or give one to a crystal that really has none.", "A U can give moments to a compound with one d electron that really has none, as it does the metal SrVO₃, and VO₂, whose ions really pair."], "values": {"gap_slope_with_pressure_meV_per_GPa": -10.5, "gap_slope_with_log_volume_eV": 2.03, "least_direct_gap_slope_with_log_volume_eV": 1.92, "log_moment_slope_with_log_volume": 0.64, "hydrostatic_bulk_modulus_GPa": 193}, "structure": {"cell": {"a": 7.153, "b": 5.14, "c": 10.041, "beta": 108.79}, "sites": [["Ti", "4g", 0.1577, 0.2355, 0.3833], ["Ti", "4g", 0.2519, 0.2498, 0.7544], ["Ti", "4g", 0.3424, 0.2535, 0.1193], ["O", "2e", 0, 0.9426, 0.25], ["O", "2f", 0.5, 0.5398, 0.25], ["O", "4g", 0.1231, 0.3973, 0.1758], ["O", "4g", 0.2195, 0.0819, 0.5667], ["O", "4g", 0.2851, 0.4054, 0.9464], ["O", "4g", 0.396, 0.092, 0.3345]], "relaxed_in": "r²SCAN+U (U = 1.4 eV on Ti)", "starting_structure": "a measured one from the Crystallography Open Database"}, "ground_state": {"method": "r²SCAN+U", "program": "dft", "energy_above_hull_meV_per_atom": 0, "band_gap_eV": 0.9, "magnetic_order": "antiferromagnetic"}, "notes_on_the_results": {"notes": ["With 2% less and more volume (steps of 0.02 in ln V), and the shape and atoms relaxed, in the same magnetic order, the pressure changes by +4.02 and −3.71 GPa, which is a bulk modulus of 193 GPa. Each 1% of volume changes a by 0.36%, b by 0.36% and c by 0.28%, and the angles too.", "The r²SCAN+U gap changes by −39 meV when squeezed and by +42 meV when stretched, so dE/d ln V is 2.03 eV and dE/dP is −10.5 meV per GPa.", "The least direct gap changes by −37 meV when squeezed and by +40 meV when stretched, so its dE/d ln V is 1.92 eV and its dE/dP is −9.9 meV per GPa.", "The integral of the spin density's size, which is 0.24 μB per atom, changes by −1.34% when squeezed and by +1.23% when stretched, so d ln m/d ln V is 0.64.", "The remaining notes are on the crystal's structure and ground state.", "Against the structure on which the magnetic orders were first compared, the lowest one's relaxation shifts atoms by up to 0.05 Å."]}, "run_times": {"this_property": ["r²SCAN+U relaxation in a fixed cell, 7 runs (32 atoms, 120 k-points, spin-polarised): from 89 s (2 steps) to 6.5 min (6 steps) on 16 vCPUs (AMD EPYC), summing to 34 min.", "r²SCAN+U single point with band energies, 3 runs (32 atoms, 120 k-points, spin-polarised): from 74 s to 86 s (both of those: bands at 38 k-points) on 16 vCPUs (AMD EPYC), summing to 4.0 min.", "Together these used 10 vCPU-hours."]}}